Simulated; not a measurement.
{"step": "cyclo[C(CHCH)CHCHCHCHCH]* + O* → cyclo[C(CHCH)CCHCHCHCH]* + OH*", "face": "Ru(10-15)", "about": "Part of a network of reactions for the thermal atomic layer deposition of Ru on itself. The slab was cut from the crystal at rev-vdW-DF2's lattice (a = 2.711, c = 4.276 Å), and is 7.2 Å thick, with its lowest 50% of atoms held. It has narrow (0001) terraces, between steps of both close-packed sorts. In rev-vdW-DF2's tests of this slab with Cl, CO and an adatom, a finer k-mesh than the energies' moved an energy of adsorption by up to 0.01 eV (0.6%), a wider cell (where the site was the same) by 0.01 eV (0.6%), and more held layers by 0.13 eV (7.0%), where the percentages are of those energies' mean size.", "method": "Plane-wave PAW DFT in our DFT code. rev-vdW-DF2 made the structures and vibrations, from starts that learned potentials proposed, and r²SCAN+rVV10, optB88-vdW and RPBE are single points on those structures. optB88-vdW is close kin to rev-vdW-DF2, so their agreement shows little, and RPBE has no dispersion, so it binds large fragments too weakly. A star marks what is adsorbed. Each fragment is alone in its cell on a clean face, where a film that grows is crowded and rough. Energies are electronic, with no zero-point energy unless they say so. The slab is Ru80, with its lowest 40 atoms held, in a cell of 1.35 nm² by 22.5 Å, with a dipole correction. Its k-mesh is 2×2 shifted for structures and 3×3 for energies, which are extrapolated from a Gaussian smearing of 0.2 eV. Each energy had a search for lower electronic states. rev-vdW-DF2's also tested for a magnet, and the other methods have spin only where it found one. Wavenumbers are with the slab held still, so by the reduced mass the stretch of a bond to one of its atoms is too low, by up to about half where that atom is much the lighter. Reactants and products are each at their lowest found, and apart, from runs that aren't among those timed here. Atoms count as bonded within 1.22 times the sum of their covalent radii plus 0.1 Å, and hollows of different stacking aren't told apart.", "search": "The learned potential PET-MAD began 18 scans and 40 guesses with the bonds half made, and refined the lowest, which it also tried at 24 other places. Another learned potential climbed from 32 copies of the lowest tops. DFT tried 3 of the lowest paths, and a lower one may exist. Moves between sites and conformers are taken to be faster than the step. One calculator jumped between all these structures, which is the likely cause of any warning on its trajectory's energy.", "known_errors": ["Against 15 barriers of small molecules on Ru, Rh, Ir and NiAl, derived from measurements (three are those of functionals that match molecular beams, one of them RPBE), the mean absolute error was 0.41 eV (46% of the mean size) in rev-vdW-DF2, 0.50 (55%) in r²SCAN+rVV10, 0.35 (39%) in optB88-vdW and 0.16 (18%) in RPBE. On average rev-vdW-DF2 put the 7 from the gas 0.56 eV (77%) too low, the 5 splittings on the surface 0.29 eV (31%) too low and the 3 recombinations 0.28 eV (22%) too high. In rev-vdW-DF2, 29 differences between them of over 0.2 eV (0.87 on average) were 58% off, and 86% had the right sign. So rev-vdW-DF2 missed our pass mark (0.2 eV and 25%, with differences under 50% off and 85% right in sign). RPBE met it. Trends between faces are barely tested. No measured case had a halogen, a precursor or a large ligand, or was on Mo or a silicide.", "A random 162 steps were searched again on PET-MAD alone, about three times as hard and from another seed. In rev-vdW-DF2 its top was over 0.1 eV lower (about 14% of a typical barrier) in 24, and that much higher in 11. Only 10 of the lower ones were converged saddles that lead to the products, and those were at most 0.5 eV lower.", "As a test of the program alone, VASP made r²SCAN+rVV10 single points on the same structures for 1099 steps of smaller fragments without spin. Its barriers differed from our DFT code's by a mean 0.004 eV (0.6% of their mean size), and by at most 0.03."], "outcome": "The top is a saddle that was converged on DFT's forces, with a negative curvature along its mode. DFT relaxations from its two sides gave the structures before and after it. Those could stop at 0.05 eV/Å, so either may be a shelf and no true minimum.", "top_above_the_reactants_eV": {"rev-vdW-DF2": 1.66, "r²SCAN+rVV10": 1.72, "optB88-vdW": 1.78, "RPBE": 2.04, "range": "0.38 eV, 21% of their mean size (0.12 eV without RPBE)"}, "reaction_energy_eV": {"rev-vdW-DF2": 0.29, "r²SCAN+rVV10": 0.21, "optB88-vdW": 0.38, "RPBE": 0.54, "range": "0.33 eV, 93% of their mean size (0.17 eV without RPBE)", "signs": "agree"}, "rates": {"about": "By transition-state theory, at kT/h over the highest in free energy of the top and the two sides, with no tunnelling, diffusion or count of equivalent paths. Where two fragments meet, a constant is per site, and is to be multiplied by both coverages. The adsorbate's atoms vibrate harmonically on a rigid slab, with imaginary modes and those under 50 cm⁻¹ raised to that, which understates the entropy of what is loosely bound.", "°C": [200, 300, 400], "forward": {"rev-vdW-DF2_zero_point_change_to_the_top_eV": -0.22, "rev-vdW-DF2_prefactor_over_the_top_at_300_°C_per_s": "1.3e+13", "log10_rate_constant_per_s": {"rev-vdW-DF2": [-2.4, 0.4, 2.3], "r²SCAN+rVV10": [-3.0, -0.1, 1.9], "optB88-vdW": [-3.6, -0.6, 1.5], "RPBE": [-6.4, -2.9, -0.5], "range": [4.0, 3.3, 2.8], "range_without_RPBE": [1.2, 1.0, 0.8]}}, "backward": {"rev-vdW-DF2_zero_point_change_to_the_top_eV": -0.15, "rev-vdW-DF2_prefactor_over_the_top_at_300_°C_per_s": "6.0e+12", "log10_rate_constant_per_s": {"rev-vdW-DF2": [-0.2, 2.1, 3.7], "r²SCAN+rVV10": [-1.7, 0.8, 2.6], "optB88-vdW": [-0.5, 1.8, 3.5], "RPBE": [-1.6, 0.9, 2.7], "range": [1.5, 1.3, 1.1], "range_without_RPBE": [1.5, 1.3, 1.1]}}}, "in_rev-vdW-DF2": {"apart": {"cyclo[C(CHCH)CHCHCHCHCH]*": "C to 3 Ru; C to 1 Ru (×6)", "O*": "O to 2 Ru", "cyclo[C(CHCH)CCHCHCHCH]*": "C to 2 Ru (×2); H to 1 Ru; C to 1 Ru (×5); C to 3 Ru", "OH*": "O to 2 Ru"}, "along_the_path": {"before": {"eV_against_the_top_on_the_structures_mesh": -1.21, "parting_C14–H15_Å": 1.16, "forming_H15–O16_Å": 2.95, "bonded": "C to 2 Ru (×4); H to 1 Ru (×2); C to 1 Ru (×4); O to 2 Ru"}, "top": {"eV_against_the_top_on_the_structures_mesh": 0.0, "parting_C14–H15_Å": 1.46, "forming_H15–O16_Å": 1.38, "bonded": "C to 2 Ru (×2); H to 1 Ru (×2); C to 1 Ru (×6); O to 2 Ru"}, "after": {"eV_against_the_top_on_the_structures_mesh": -1.25, "parting_C14–H15_Å": 3.46, "forming_H15–O16_Å": 0.98, "bonded": "C to 2 Ru (×2); H to 1 Ru; C to 1 Ru (×5); C to 3 Ru; O to 2 Ru"}}, "at_the_top": {"bonds_to_the_slab_Å": {"C1–Ru(s)": [2.08, 2.13], "C3–Ru(s)": [2.28, 2.47], "H4–Ru(s)": [1.97], "C5–Ru(s)": [2.35], "C6–Ru(s)": [2.1], "C8–Ru(s)": [2.41], "C10–Ru(s)": [2.14], "C12–Ru(s)": [2.46], "C14–Ru(s)": [2.15], "H15–Ru(s)": [2.0], "O16–Ru(s)": [2.04, 2.05]}, "own_bonds_Å": {"C1–C3": 1.46, "C3–H4": 1.16, "C3–C5": 1.46, "C5–C6": 1.47, "C6–C8": 1.44, "C8–C10": 1.44, "C10–C12": 1.46, "C5–C14": 1.47, "C12–C14": 1.43}, "bader_charge_e": -1.66, "bader_charges_e": {"C1": -0.33, "C3": -0.18, "C5": -0.08, "C6": -0.13, "C8": -0.11, "C10": -0.12, "C12": -0.1, "C14": -0.28, "O16": -0.93}, "work_function_eV": {"clean": 4.87, "with_it": 4.51}, "d_band_centre_of_the_bonded_atoms_when_clean_eV": -1.44, "largest_move_of_a_slab_atom_Å": 0.17, "wavenumbers_cm-1": "1693i 103 131 178 208 261 268 281 287 349 367 441 457 478 495 524 567 592 615 683 731 743 762 804 852 915 939 976 985 1004 1085 1099 1114 1128 1168 1214 1250 1285 1325 1336 1372 1405 2352 2936 2948 3026 3030 3091", "structure_Å": "C1 0.00 0.00 0.65; H2 -0.47 0.77 1.29; C3 -0.67 -1.30 0.67; H4 -1.74 -1.28 1.11; C5 0.00 -2.57 0.94; C6 1.29 -2.53 1.64; H7 1.48 -1.66 2.28; C8 1.98 -3.76 1.92; H9 2.82 -3.73 2.60; C10 1.36 -5.03 1.64; H11 1.66 -5.90 2.23; C12 0.03 -5.05 1.05; H13 -0.55 -5.97 1.22; C14 -0.70 -3.85 0.77; H15 -2.10 -3.97 1.17; O16 -3.45 -4.17 1.41; Ru(s) -0.37 0.27 -1.43; Ru(s) 1.88 0.47 -0.12; Ru(s) -0.04 -2.46 -1.41; Ru(s) -2.47 -1.33 -0.71; Ru(s) 2.38 -2.21 -0.12; Ru(s) 2.61 -4.93 -0.09; Ru(s) 0.24 -5.17 -1.39; Ru(s) -2.13 -4.04 -0.83; Ru(s) -4.35 -2.96 0.04; Ru(s) -4.02 -5.59 0.05"}}, "run_times": ["a search for a fragment's poses with the learned potential PET-MAD (95 atoms): 871 s on 16 vCPUs (Intel Xeon).", "a search for a step's saddles with the learned potential PET-MAD (96 atoms): 1,210 s on 16 vCPUs (Intel Xeon).", "rev-vdW-DF2 search for a saddle and its ends in our DFT code, with the learned potential PET-MAD choosing the steps, 2 runs (96 atoms): 825 to 1,222 s each on 16 vCPUs (Intel Xeon).", "rev-vdW-DF2 relaxation of a slab in our DFT code (80 atoms): 45 s on 16 vCPUs (AMD EPYC).", "rev-vdW-DF2 single point on a slab in our DFT code, with a search for lower electronic states, 3 runs (80 to 96 atoms): 29 to 1,286 s each on 16 vCPUs (AMD EPYC, Intel Xeon).", "r²SCAN+rVV10 single point on a slab in our DFT code, with a search for lower electronic states, 2 runs (80 to 96 atoms): 156 to 472 s each on 16 vCPUs (AMD EPYC, Intel Xeon).", "optB88-vdW single point on a slab in our DFT code, with a search for lower electronic states, 2 runs (80 to 96 atoms): 54 to 101 s each on 16 vCPUs (AMD EPYC, Intel Xeon).", "RPBE single point on a slab in our DFT code, with a search for lower electronic states, 2 runs (80 to 96 atoms): 37 to 255 s each on 16 vCPUs (AMD EPYC, Intel Xeon).", "searches for saddles and their ends with a learned potential, and not DFT (96 atoms): 29 s on one shared H100.", "rev-vdW-DF2 force constants of an adsorbate by finite differences in our DFT code, 3 runs (96 atoms): 916 to 2,283 s each on 16 vCPUs (Intel Xeon)."]}